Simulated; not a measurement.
{"formula": "Sb2TeSe2", "space_group": "R3m", "property": "point defect", "of": {"defect": "interstitial H"}, "method": {"name": "HSE06 supercell at one k-point, with the atoms held where r²SCAN+rVV10 left them after a search in PBEsol, and corrected for its size", "program": "VASP 6.6.1, with our DFT code for the band gap and the permittivities, and pydefect 0.10.1 for the correction", "known_error": "Hydrogen's levels were 0.09 eV from measured ones on average in eight semiconductors."}, "notes": ["Charges from +1 to −1 were calculated, in a supercell of 50 atoms whose images lie 10.9 Å apart. There, at one mean-value k-point, away from Γ, VASP relaxed 14 defect structures with PBEsol, and then, with r²SCAN+rVV10, the best at each charge that the defect held. A relaxation stops, often at its first step in the second functional, once it is predicted to gain under 4 meV more in the first or 8 meV in the second, and that gain is counted. One that runs out of steps may have up to 50 meV left. The size correction (after Kumagai and Oba) uses a static permittivity of 21 to 189 by axis.", "Only its likeliest places were calculated, so a lower one may have been missed. Only the nearest neighbours are listed, so longer bonds may be left out.", "The remaining notes are on the crystal's structure and ground state.", "The ground state's two gaps alone don't show whether spin–orbit coupling has inverted the bands.", "Without spin–orbit coupling, a narrow gap in r²SCAN+rVV10 of a compound of Sb, Te, Hg or Tl can be too wide as well as too narrow.", "With spin–orbit coupling a gap in r²SCAN+rVV10 is usually too narrow, unless the bands are inverted, so it needn't be nearer the real one than the gap without."], "caution": "Some of these results are doubtful; see the notes after them.", "values": {"host_band_gap_eV": 0.64}, "structure": {"cell": {"a": 4.116, "c": 29.679}, "sites": [["Sb", "3a", 0, 0, 0], ["Sb", "3a", 0, 0, 0.2097], ["Te", "3a", 0, 0, 0.3928], ["Se", "3a", 0, 0, 0.6041], ["Se", "3a", 0, 0, 0.8258]], "relaxed_in": "r²SCAN+rVV10", "starting_structure": "a calculated one from the Materials Project"}, "ground_state": {"method": "r²SCAN+rVV10", "program": "our DFT code", "energy_above_hull_meV_per_atom": 9, "magnetic_order": "none"}, "notes_on_the_results": {"notes": ["VASP then ran HSE06 on two of the defect's structures and on the perfect cell, with the atoms held. Those are the states that were stable in r²SCAN or might become so, and the hybrid hasn't tested any other charge. The valence-band top is the perfect cell's highest level, moved by r²SCAN's step from its k-point to the true top, and the gap of 0.6 eV is HSE06's by our DFT code. These values leave out spin–orbit coupling, which narrows the ground state's gap by 0.33 eV.", "As the Fermi level rises through the gap, the defect's charge seems to go from +1 to −1. (+1/−1) isn't settled: at a charge of 0, its electron might trap itself in so polar a crystal, and no distortion that would trap it was calculated. Whatever that state's energy, the charges +1 and −1 cross 0.45 eV above the valence-band top and 0.20 eV below the conduction-band bottom, so the donor level is at least that deep. The charge of −1 may not be stable at all, since the state at a charge of 0 may lie lower.", "Counting from the valence-band top, the study from r²SCAN+rVV10's energies, in the same gap, has (+1/−1) at 0.32 eV.", "At a charge of +1, it has 1 Se at 1.53 Å. At a charge of −1, it has 1 Sb at 1.75 Å, and one Sb atom has moved 1.0 Å towards it.", "The remaining notes are on the crystal's structure and ground state.", "Learned potentials relaxed some other structures of this formula and put them higher, and DFT didn't calculate them, so one may still be lower."]}, "run_times": {"this_property": ["Our DFT code, r²SCAN single point, 2 runs (5 atoms): 7 s (100 k-points) and 10 s (338 k-points) on 4 vCPUs (AMD EPYC).", "Our DFT code, r²SCAN single point with band energies, 4 runs (5 atoms): from 7 s (144 k-points, bands at 4 k-points) to 17 s (200 k-points, bands at 104 k-points) on 4 vCPUs (AMD EPYC), summing to 45 s.", "Our DFT code, HSE06 single point with band energies (5 atoms, 121 k-points, bands at 8 k-points): 1.9 min on 16 vCPUs (AMD EPYC).", "Our DFT code, r²SCAN DFPT Γ-point phonons, permittivity and Born charges with their ground state (5 atoms, 338 k-points, 3,267-point k-mesh for the density and further k-points of its own for the field's response): 74 s on 16 vCPUs (AMD EPYC).", "pydefect, finite-size charge corrections, 16 runs: 2 to 5 s each on 4 vCPUs, summing to 63 s.", "Its runs, timed or not, include those on the perfect crystal, and the semilocal search for the defect's structures."]}}